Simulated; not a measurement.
{"formula": "FePd5", "space_group": "P-62m", "property": "Bader charges", "method": {"name": "r²SCAN, with Bader's analysis of the density", "program": "our DFT code", "known_error": "In our tests on over 100 crystals, our DFT code's and VASP's mean charges of an element differed by 0.01 e in the median, and by about 0.3 e at most, in perchlorates, where our DFT code's match a calculation with all the electrons."}, "notes": ["Sites are numbered by element in the order of the structure's list, and are given only where an element's atoms differ by 0.05 e or more.", "A Bader charge is not an oxidation state: in a salt it's usually smaller, and in an alloy it also counts how the atoms share the space.", "Our own script averages the atoms' charges, and gives any maximum of the density on a bond between two like atoms of a non-metal or metalloid to those atoms.", "Electrons between the atoms, as in an electride, count as an atom's unless the density has a maximum there.", "The remaining notes are on the crystal's structure and ground state.", "r²SCAN puts the magnetic metals Cr, Fe and Co too low in energy beside many of their compounds, so one that has been made can seem unstable, most of all where that element is among its competing phases.", "r²SCAN can give a metal moments that are too large, or that the real one lacks, and can choose the wrong order."], "values": {"mean_charges_e": {"Fe": 0.86, "Pd": -0.17}, "charges_of_unlike_sites_e": {"Pd1": -0.21, "Pd2": -0.15}, "mean_basin_volumes_Å3": {"Fe": 10.9, "Pd": 15.3}}, "structure": {"cell": {"a": 4.758, "c": 4.468}, "sites": [["Fe", "1a", 0, 0, 0], ["Pd", "2c", "1/3", "2/3", 0], ["Pd", "3g", 0.329, 0, 0.5]], "relaxed_in": "r²SCAN", "starting_structure": "a calculated one from the Alexandria database"}, "ground_state": {"method": "r²SCAN", "program": "our DFT code", "energy_above_hull_meV_per_atom": 28, "magnetic_order": "ferromagnetic"}, "notes_on_the_results": {"notes": ["The remaining notes are on the crystal's structure and ground state.", "The crystal lies 28 meV per atom above another structure of this formula, one from Alexandria in space group Cmmm."]}, "run_times": {"this_property": ["Our DFT code, r²SCAN single point with Bader charges (6 atoms, 11×11×11 k-mesh, spin-polarised): 72 s on 4 vCPUs (AMD EPYC)."]}}